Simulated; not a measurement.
{"formula": "NaHg2TcO4", "space_group": "I-4m2", "property": "orbital make-up of the electronic states", "method": {"name": "r²SCAN+rVV10, with Löwdin's projections of the states", "program": "our DFT code", "known_error": "In our tests on 61 crystals, our DFT code and VASP agreed within 0.05 eV on a centre and 1 point on a share nine times in ten, but another choice of orbitals often changes a share by 10 to 60% of itself, and typically moves a centre by 0.1 eV, or by 0.3 for an early metal's d and 0.7 for a metal's p."}, "notes": ["Our DFT code projects the states on free atoms' orbitals, made orthogonal by Löwdin's method, and our own script averages over energy, so counts and shares are approximate.", "A shell's centre is the mean energy of the middle 80% of its filled states, over all its element's atoms, and its marks are the means around their 10% and 90% points. Its count includes its share of the bonds, so a formally empty shell has one too.", "What a shell has below the lowest energy that is counted, as in the 2s bands of N, O and F, is left out, so its count can be short.", "Energies are from the valence-band top, and states are counted down to −12 eV, or −17 for Hg 5d. A shell may have gaps between its marks, so its centre is a mean and needn't be a level. Weight in a distant band can pull a mark far out, and the centre too.", "The shares of the highest filled and the lowest empty state are means over any states that are degenerate with them. Those within 0.3 eV can differ, since a flatter band nearby can outweigh that state.", "These states are calculated without spin–orbit coupling, which would split Hg 5d.", "The remaining notes are on the crystal's structure and ground state.", "The gap in r²SCAN+rVV10 is typically 20 to 30% too narrow, by our tests."], "caution": "Some of these results are doubtful; see the notes after them.", "values": {"filled_shells": {"Hg 5d": {"electrons_per_atom": 10.0, "centre_eV": -4.79, "lower_mark_eV": -4.9, "upper_mark_eV": -4.7}, "Tc 4d": {"electrons_per_atom": 4.2, "centre_eV": -6.35, "lower_mark_eV": -6.6, "upper_mark_eV": -6.1}, "O 2p": {"electrons_per_atom": 4.7, "centre_eV": -3.94, "lower_mark_eV": -6.5, "upper_mark_eV": -2.6}}, "shares_within_0.3_eV_of_the_valence_band_top_percent": {"O 2p": 1, "Tc 4d": 1, "the rest": 98}, "shares_within_0.3_eV_of_the_conduction_band_bottom_percent": {"O 2p": 47, "Tc 4d": 46, "the rest": 6}, "shares_of_the_highest_filled_state_percent": {"Tc 4d": 1, "O 2p": 1, "the rest": 98}, "shares_of_the_lowest_empty_state_percent": {"O 2p": 47, "Tc 4d": 47, "the rest": 6}}, "structure": {"cell": {"a": 6.585, "c": 8.332}, "sites": [["Na", "2a", 0, 0, 0], ["Hg", "2b", 0, 0, 0.5], ["Hg", "2c", 0, 0.5, 0.25], ["Tc", "2d", 0, 0.5, 0.75], ["O", "8i", 0.2886, 0, 0.131]], "relaxed_in": "r²SCAN+rVV10", "starting_structure": "a calculated one from the Alexandria database"}, "ground_state": {"method": "r²SCAN+rVV10", "program": "our DFT code", "energy_above_hull_meV_per_atom": 122, "magnetic_order": "none"}, "notes_on_the_results": {"notes": ["The rest of the states lies in shells that aren't named, such as most elements' outer s, or in no orbital, as between the atoms. At the valence-band top it is so large that the named shells are a poor description. Most metals' empty p shells aren't projected on, so their neighbours' counts and shares take in part of that weight."]}, "run_times": {"this_property": ["Our DFT code, r²SCAN+rVV10 single point with density of states (8 atoms, 6×6×6 k-mesh, 12×12×12 k-mesh for the density of states): 29 s on 16 vCPUs (Intel Xeon)."]}}